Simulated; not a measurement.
{"material": "amorphous Co₆₇B₂₈C₅", "nominal_atomic_percent": {"B": 28.0, "C": 5.0, "Co": 67.0}, "how_its_cells_were_made": "The learned potential PET-OMat-S 1.0 cooled 4 melts of about 100 atoms (starting temperature 2400 to 2500 K) at 65 to 68 K/ps, with its pressure corrected to DFT's, to 45% of their starting temperature, and then to 300 K in a few ps. VASP, in r²SCAN at one k-point, with collinear spin from a ferromagnetic start, then relaxed each glass's atoms and volume at 0 K. So fast a quench leaves more disorder than a real glass has, and the composition may really crystallise or unmix.", "cell": "Number 3 of 4. One cell's values scatter about the glass's.", "atoms_in_the_cell": {"B": 28, "C": 5, "Co": 66}, "structure": {"method": "A learned potential's quench, relaxed in r²SCAN by VASP.", "cubic_cell_side_angstrom": 9.617, "positions_angstrom": {"B": [[9.4, 8.01, 9.0], [2.99, 8.21, 4.16], [9.36, 3.34, 4.78], [2.24, 5.18, 5.02], [2.38, 2.5, 4.78], [9.32, 3.91, 9.12], [5.24, 8.43, 2.16], [5.34, 7.18, 5.55], [6.85, 1.94, 8.4], [5.76, 9.61, 0.8], [6.68, 5.48, 8.1], [5.31, 6.69, 1.47], [9.53, 9.42, 3.58], [3.27, 2.08, 0.77], [9.49, 2.72, 3.04], [0.93, 6.68, 8.62], [7.41, 5.44, 4.52], [4.13, 0.82, 3.28], [8.94, 2.38, 0.39], [2.74, 0.05, 6.8], [6.67, 0.32, 4.7], [1.93, 0.76, 1.02], [6.17, 6.64, 9.48], [3.62, 8.51, 8.05], [5.03, 1.72, 7.86], [8.96, 2.05, 5.98], [2.79, 5.29, 3.07], [5.91, 3.78, 1.29]], "C": [[2.01, 2.9, 7.72], [1.42, 7.48, 2.05], [5.87, 3.18, 5.63], [3.15, 4.99, 9.52], [7.99, 7.15, 2.41]], "Co": [[6.86, 1.59, 6.45], [4.68, 2.59, 2.37], [3.9, 0.31, 1.47], [1.57, 6.8, 3.95], [8.63, 0.08, 5.43], [7.7, 0.71, 0.42], [5.44, 1.97, 0.22], [8.37, 9.57, 7.72], [6.17, 0.6, 2.67], [7.82, 1.91, 4.08], [9.52, 6.09, 2.49], [7.26, 6.36, 6.21], [3.44, 2.31, 6.53], [7.53, 7.47, 8.32], [0.67, 1.53, 4.42], [1.49, 6.22, 6.61], [7.31, 3.87, 9.3], [3.31, 7.81, 6.12], [1.47, 8.48, 7.79], [6.71, 8.57, 6.12], [3.92, 6.29, 4.46], [9.43, 5.52, 5.14], [3.48, 7.36, 2.34], [6.18, 3.83, 3.71], [3.03, 6.6, 8.52], [2.98, 0.55, 4.86], [2.15, 8.4, 0.47], [1.35, 4.01, 3.66], [6.26, 6.8, 3.57], [3.21, 0.79, 8.65], [6.04, 9.51, 8.42], [5.22, 6.94, 7.57], [2.4, 1.92, 2.75], [5.53, 5.07, 5.63], [3.52, 4.94, 6.78], [6.94, 7.96, 1.13], [4.69, 5.09, 2.45], [8.41, 4.29, 3.31], [8.74, 2.37, 7.96], [1.25, 3.66, 6.17], [1.11, 1.24, 7.02], [0.34, 0.34, 9.3], [1.13, 8.73, 5.3], [1.75, 6.02, 0.94], [2.81, 3.96, 1.46], [8.96, 6.04, 0.13], [8.54, 7.63, 4.18], [5.21, 1.71, 4.68], [7.72, 3.81, 5.83], [3.76, 3.84, 4.39], [7.06, 5.46, 1.64], [5.07, 5.07, 9.6], [9.19, 7.6, 6.65], [0.25, 3.95, 1.41], [9.33, 8.37, 1.69], [0.08, 1.19, 1.94], [3.55, 3.28, 8.76], [4.95, 8.74, 4.25], [1.49, 4.67, 8.53], [5.69, 3.59, 7.52], [7.48, 2.62, 1.84], [1.36, 2.4, 9.44], [1.76, 9.18, 2.87], [8.84, 5.14, 7.54], [4.62, 8.03, 0.14], [4.73, 0.15, 6.55]]}}, "density": {"method": "The volume that VASP's r²SCAN gave after the learned potential's quench.", "known_error": "Against 31 measured amorphous metals it was 3% high on average, and its root-mean-square error in a change was 9%.", "g_per_cm3": 7.94}}